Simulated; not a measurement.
{"formula": "SiS2", "space_group": "Pna2_1", "property": "electric field gradients and quadrupole couplings", "method": {"name": "r²SCAN", "program": "dft", "known_error": "In our tests on 74 crystals, 83 quadrupole couplings of various elements lay typically 10% from the measured ones, and within 25% four times in five, though small ones can be far off."}, "notes": ["The gradients are for atoms at rest. Vzz is the tensor's principal value of largest size. A coupling is the size of eQVzz/h, for the isotope's tabulated quadrupole moment Q (Stone, IAEA, INDC(NDS)-0833, 2021). A site's number counts its element's sites in the structure's order.", "The remaining notes are on the crystal's structure and ground state.", "The gap in r²SCAN is typically 20 to 30% too narrow, by our tests."], "caution": "Some of these results are doubtful; see the notes after them.", "values": {"sites": {"Si": {"Vzz_1e21_V_per_m2": -0.7, "asymmetry": 0.58}, "S1": {"Vzz_1e21_V_per_m2": -14.1, "asymmetry": 0.92, "Vzz_axis": "at 89° to its shortest bond (to Si)", "isotope": "33S", "quadrupole_coupling_size_MHz": 23.7, "highest_NQR_line_MHz": 13.4}, "S2": {"Vzz_1e21_V_per_m2": -13.7, "asymmetry": 0.85, "Vzz_axis": "at 89° to its shortest bond (to Si)", "isotope": "33S", "quadrupole_coupling_size_MHz": 23.0, "highest_NQR_line_MHz": 12.8}}}, "structure": {"cell": {"a": 5.886, "b": 7.792, "c": 5.796}, "sites": [["Si", "4a", 0.0685, 0.1247, 0], ["S", "4a", 0.0473, 0.1152, 0.3699], ["S", "4a", 0.0858, 0.6432, 0.385]], "relaxed_in": "r²SCAN", "starting_structure": "a calculated one from the Open Quantum Materials Database"}, "ground_state": {"method": "r²SCAN", "program": "dft", "energy_above_hull_meV_per_atom": 49, "magnetic_order": "none"}, "notes_on_the_results": {"notes": ["By Löwdin's projections, S1's p orbital along the axis of Vzz holds 1.78 electrons, and the two across it 1.40 each on average; S2's p orbital along the axis of Vzz holds 1.78 electrons, and the two across it 1.39 each on average. These counts move charge from anions to cations, so they compare only between sites with like neighbours, and to about 0.03 electron. In our tests such counts followed large changes of a gradient, but not always those of about 10%.", "Where the asymmetry is near 1, Vzz's sign and axis say little.", "The remaining notes are on the crystal's structure and ground state.", "The crystal lies 49 meV per atom above another structure of this formula, one built by analogy with a form of GeS₂, in space group P2_1/c, whose strongest bonds, judged by their lengths, form layers.", "Another structure of this formula, a measured one (COD 1010272) in space group Ibam, whose strongest bonds, judged by their lengths, form chains, lies 48 meV per atom below the crystal."]}, "run_times": {"this_property": ["r²SCAN single point with electric field gradients (12 atoms, 150 k-points): 11 s on 4 vCPUs (AMD EPYC).", "r²SCAN single point (12 atoms, 150 k-points): 18 s on 4 vCPUs (AMD EPYC).", "Together these used 1.9 vCPU-minutes."]}}